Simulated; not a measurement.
{"formula": "Sr2NiPdGa4", "space_group": "Amm2", "property": "orbital make-up of the electronic states", "method": {"name": "r²SCAN, with Löwdin's projections of the states", "program": "our DFT code", "known_error": "In our tests on 61 crystals, our DFT code and VASP agreed within 0.05 eV on a centre and 1 point on a share nine times in ten, but another choice of orbitals often changes a share by 10 to 60% of itself, and typically moves a centre by 0.1 eV, or by 0.3 for an early metal's d and 0.7 for a metal's p."}, "notes": ["Our DFT code projects the states on free atoms' orbitals, made orthogonal by Löwdin's method, and our own script averages over energy, so counts and shares are approximate.", "A shell's centre is the mean energy of the middle 80% of its filled states, over all its element's atoms, and its marks are the means around their 10% and 90% points. Its count includes its share of the bonds, so a formally empty shell has one too.", "Energies are from the Fermi level, and states are counted down to −12 eV, or −17 for Ga 4s and Ga 4p. A shell may have gaps between its marks, so its centre is a mean and needn't be a level. Weight in a distant band can pull a mark far out, and the centre too.", "Densities of states are of both spins, and are converged to about 5%, except beside narrow peaks and in dips. Those at the Fermi level are averaged over about 0.1 eV, so beside a steep edge they take in its tail.", "The rest of the states lies in shells that aren't named, such as most elements' outer s, or in no orbital, as between the atoms. Most metals' empty p shells aren't projected on, so their neighbours' counts and shares take in part of that weight.", "The empty d shell of Sr is projected on for the shares, and not for the counts.", "The d shell of Sr is wide enough to take in part of the neighbours' states, so its weight at the Fermi level can be too high."], "values": {"filled_shells": {"Ni 3d": {"electrons_per_atom": 8.9, "centre_eV": -1.89, "lower_mark_eV": -2.9, "upper_mark_eV": -0.9}, "Pd 4d": {"electrons_per_atom": 9.3, "centre_eV": -3.6, "lower_mark_eV": -5.0, "upper_mark_eV": -2.2}, "Ga 4s": {"electrons_per_atom": 1.3, "centre_eV": -6.35, "lower_mark_eV": -9.0, "upper_mark_eV": -1.9}, "Ga 4p": {"electrons_per_atom": 2.4, "centre_eV": -2.72, "lower_mark_eV": -6.9, "upper_mark_eV": -0.5}}, "states_at_the_fermi_level_per_eV_per_atom": 0.41, "mean_states_per_eV_per_atom_in_ranges_from_the_fermi_level": {"−1.5 to 0 eV": 0.58, "−0.3 to 0 eV": 0.4, "0 to 0.3 eV": 0.43, "0 to 1.5 eV": 0.36}, "shares_at_the_fermi_level_percent": {"Ga 4p": 48, "Sr 4d": 22, "Ni 3d": 13, "Ga 4s": 6, "Pd 4d": 5, "the rest": 6}, "states_at_the_fermi_level_per_eV_per_atom_of_its_element": {"Sr 4d": 0.35, "Ni 3d": 0.43, "Pd 4d": 0.17, "Ga 4s": 0.045, "Ga 4p": 0.39}}, "structure": {"cell": {"a": 7.306, "b": 4.1, "c": 11.193}, "sites": [["Sr", "2a", 0, 0, 0], ["Sr", "2b", 0.5, 0, 0.0966], ["Ni", "2a", 0, 0, 0.2687], ["Pd", "2b", 0.5, 0, 0.8249], ["Ga", "4c", 0.179, 0, 0.722], ["Ga", "4c", 0.2939, 0, 0.3686]], "relaxed_in": "r²SCAN", "starting_structure": "a calculated one from the Open Quantum Materials Database"}, "ground_state": {"method": "r²SCAN", "program": "our DFT code", "energy_above_hull_meV_per_atom": 35, "magnetic_order": "none"}, "notes_on_the_results": {"notes": ["Within 1.5 eV of the Fermi level the density of states, per eV and atom and averaged over about 0.1 eV, is highest (0.77) at −1.40 eV. Within 1.5 eV of the Fermi level it is lowest (0.29) at +1.30 eV."]}, "run_times": {"this_property": ["Our DFT code, r²SCAN single point with density of states, 2 runs (8 atoms, 405 k-points, 2,601-point k-mesh for the density of states): 52 to 57 s each on 16 vCPUs (AMD EPYC).", "Of these, the runs added for the analysis of the shells (methods run: r²SCAN) used 14 vCPU-minutes.", "Of these, the runs added for the analysis of the Fermi level (methods run: r²SCAN) used 15 vCPU-minutes.", "A calculation may also rest on runs that weren't added for it."]}}